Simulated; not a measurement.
{"formula": "Y2NiCu", "space_group": "Amm2", "property": "relaxed structure and formation energy", "method": {"name": "r²SCAN", "program": "dft", "known_error": "On alloys and other crystals with few anions or none in our tests, it missed measured formation enthalpies by 0.05 eV per atom and volumes by 1.5% on average. Its competing phases and elements may have used one too. Put on one zero, their energies agreed within 0.13 meV per atom in nine of ten, but about one magnetic run in fifty ended in another state."}, "notes": ["A learned potential took the relaxation's first steps, and DFT finished it. No distortion of lower symmetry was looked for, except any that an order of spins or orbitals brings, so the crystal may be unstable against one.", "The hull is built from a list of measured and predicted phases of these elements, in the same method. Most of those were relaxed by a learned potential and then loosely by DFT, which in a few left the potential's cell as it was.", "In our tests the cohesive energies of 22 transition metals missed by 0.4 eV per atom on average, and a compound carries its elements' errors in proportion.", "The states at the Fermi level are averaged over about 0.1 eV.", "A label such as Y1 counts that element's sites, in the structure's order.", "The formation energy is relative to hcp Y (ferromagnetic in r²SCAN, unlike the real metal; the moments lower it by about 40 meV per atom), ferromagnetic fcc Ni and fcc Cu."], "caution": "Some of these results are doubtful; see the notes after them.", "structure": {"cell": {"a": 4.345, "b": 3.752, "c": 10.182}, "sites": [["Y", "2a", 0, 0, 0], ["Y", "2b", 0.5, 0, 0.2774], ["Ni", "2a", 0, 0, 0.7085], ["Cu", "2b", 0.5, 0, 0.569]], "relaxed_in": "r²SCAN", "before_relaxation": {"source": "a guess, made by putting other elements into another crystal's structure, and relaxing or resizing it with learned potentials", "space_group": "Amm2", "cell": {"a": 4.411, "b": 3.71, "c": 10.17}, "sites": [["Y", "2a", 0, 0, 0], ["Y", "2b", 0.5, 0, 0.2759], ["Ni", "2a", 0, 0, 0.708], ["Cu", "2b", 0.5, 0, 0.5667]]}}, "values": {"formation_energy_eV_per_atom": -0.308, "energy_above_hull_meV_per_atom": 5, "cohesive_energy_eV_per_atom": 4.51, "band_gap_eV": 0.0, "states_at_fermi_level_per_eV_per_atom": 0.62, "unenhanced_sommerfeld_coefficient_mJ_per_K2_per_mol_of_atoms": 1.45, "density_g_per_cm3": 6.0, "volume_Å3_per_atom": 20.75, "magnetic_order": "none", "dimensions_of_bonding": 3, "is_polar": true, "nearest_neighbours_Å": {"Ni–Cu": 2.6, "Y–Cu": 2.83, "Y–Ni": 2.83}, "neighbours": {"Y1": "3 Ni (2 at 2.83 and 1 at 2.97 Å), 4 Cu at 2.96 Å and 8 Y (2 at 3.56, 4 at 3.66 and 2 at 3.75 Å)", "Y2": "3 Cu (2 at 2.83 and 1 at 2.97 Å), 4 Ni at 2.95 Å and 8 Y (2 at 3.56, 4 at 3.66 and 2 at 3.75 Å)", "Ni": "2 Cu at 2.60 Å and 7 Y (2 at 2.83, 4 at 2.95 and 1 at 2.97 Å)", "Cu": "2 Ni at 2.60 Å and 7 Y (2 at 2.83, 4 at 2.96 and 1 at 2.97 Å)"}, "shortest_distances_of_other_pairs_Å": {"Ni–Ni": 3.75, "Cu–Cu": 3.75}, "lowest_mixture_of_other_formulas": [{"formula": "Y4NiCu3", "space_group": "Pm", "share_of_atoms": 0.667, "formation_energy_eV_per_atom": -0.282, "structure_is_by_analogy": true}, {"formula": "YNi", "space_group": "Pnma", "share_of_atoms": 0.333, "formation_energy_eV_per_atom": -0.374, "structure_is_from": "the Materials Project"}], "energy_above_that_mixture_meV_per_atom": 5}, "notes_on_the_results": {"notes": ["Learned potentials relaxed some other structures of this formula and put them higher, and DFT didn't calculate them, so one may still be lower. The nearest is in space group Fm-3m, and is estimated to lie about 35 meV per atom higher.", "The relaxed crystal is itself among the listed phases, one built by analogy with a form of Er₂NiCu.", "No lower state came from starting with parallel or opposed spins."]}, "run_times": {"relaxation_and_ground_state": ["The learned potential PET-OMat, first guess at the structure, which DFT may not use (4 atoms): 8 s on 4 vCPUs (AMD EPYC).", "r²SCAN single point, 11 runs: from 12 s (4 atoms, 420 k-points, light settings) to 37 s (8 atoms, 192 k-points, spin-polarised, light settings) on 4 vCPUs (AMD EPYC), summing to 4.1 min.", "r²SCAN relaxation (4 atoms, 480 k-points, 5 steps): 27 s on 4 vCPUs (AMD EPYC).", "r²SCAN relaxation (4 atoms, 2,808 k-points, 7 steps): 42 s on 16 vCPUs (AMD EPYC).", "r²SCAN single point with band energies (4 atoms, 576 k-points, bands at 446 k-points): 50 s on 4 vCPUs (AMD EPYC).", "Together these used 33 vCPU-minutes."]}}